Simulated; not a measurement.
{"formula": "Ta2FeNiSn2", "space_group": "I-42d", "property": "spin–orbit splittings at the band edges", "method": {"name": "r²SCAN with spin–orbit coupling", "program": "dft", "known_error": "In our tests on 11 semiconductors with no atom heavier than tellurium, r²SCAN's split-off energies were typically 5% under the measured ones (in Carrier and Wei, arXiv:cond-mat/0403409), while its gaps are usually too narrow, and its spin splittings have had only one test against measurement (Sakano et al., arXiv:1205.3005)."}, "notes": ["The bands, and so the gap, were made self-consistent with spin–orbit coupling, with no atom moved.", "Coordinates of k are in the reciprocal axes of the conventional cell.", "The remaining notes are on the crystal's structure and ground state.", "In an intermetallic compound, boride, carbide or silicide of a transition metal, the gap in r²SCAN can be too wide as well as too narrow."], "structure": {"cell": {"a": 5.945, "c": 11.874}, "sites": [["Ta", "8d", 0.2392, 0.25, 0.125], ["Fe", "4a", 0, 0, 0], ["Ni", "4b", 0, 0, 0.5], ["Sn", "8d", 0.7466, 0.25, 0.125]], "relaxed_in": "r²SCAN", "starting_structure": "a calculated one from the Open Quantum Materials Database"}, "values": {"r²SCAN_gap_without_the_coupling_eV": 0.63, "r²SCAN_gap_with_the_coupling_eV": 0.61, "valence_top_at": "near k = (0.45, 0.45, 0.65)", "conduction_bottom_at": "near k = (0.01, 0, 0.78)", "valence_spin_splitting_meV": 35, "conduction_spin_splitting_meV": 2}, "ground_state": {"method": "r²SCAN", "program": "dft", "energy_above_hull_meV_per_atom": 0, "magnetic_order": "none"}, "notes_on_the_results": {"notes": ["Without the coupling, neither edge is a threefold level that lies clear of the other bands, so no split-off energy is given.", "Spins at the valence edge: the band's two branches lie 35 meV apart. The edge is a valley away from the k-points at which time reversal makes them meet, so it has no linear coefficient. Of such points the band comes nearest to the edge at the zone-boundary point k = (0.5, 0.5, 0), 9.2 meV lower, near which its branches part by 2αk, with α of 0.15 eV Å along [1 1 0], 0.09 along [0 0 1], and next to nothing at right angles to both.", "Spins at the conduction edge: the band's two branches lie 1.6 meV apart. The edge lies 0.116 Å⁻¹ from the zone-boundary point k = (0, 0, 1), where time reversal makes them meet, and 38 meV lower than the band there. That is more than the splitting, so the edge has been moved by something else, and no linear coefficient describes it."]}, "run_times": {"this_property": ["r²SCAN+SOC single point with band energies (12 atoms, 75 k-points, with a search for the band edges over many further k-points): 22 s on 16 vCPUs (AMD EPYC)."]}}